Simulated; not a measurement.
{"formula": "CdSiP2", "space_group": "I-42d", "property": "sound speeds, the Debye temperature, and rough estimates of the thermal conductivity", "method": {"name": "Christoffel's equation for sound, starting from the crystal as relaxed in OFR2", "program": "VASP 6.6.1", "run_in": "OFR2", "by_quantity": ["Debye temperature, longitudinal speed of sound, transverse speed of sound: OFR2, from the elastic constants"], "in_general": "The elastic constants, from strained cells in the ground state's own method, give the speeds and the Debye temperature. Cahill's model gives the conductivity of a glass, and Slack's formula a rough one for the crystal, with no scattering calculated and the anharmonicity guessed from Poisson's ratio. In our test on 51 measured crystals, with r²SCAN's elastic constants, Slack's was typically off by a factor of 2.6, either way. The ground state's own program gives the stresses. Our own scripts fit the elastic constants to them, and apply the published formulas."}, "structure": {"cell": {"a": 5.666, "c": 10.479}, "sites": [["Cd", "4a", 0, 0, 0], ["Si", "4b", 0, 0, 0.5], ["P", "8d", 0.2941, 0.25, 0.125]], "relaxed_in": "OFR2", "starting_structure": "a calculated one from the Open Quantum Materials Database"}, "values": {"longitudinal_sound_speed_of_a_polycrystal_in_km/s": 5.84, "shear_sound_speed_of_a_polycrystal_in_km/s": 3.18, "Debye_mean_of_the_sound_speeds_in_km/s": 3.52, "highest_sound_speed_in_any_direction_in_km/s": 6.21, "lowest_sound_speed_in_any_direction_in_km/s": 2.47, "acoustic_impedance_of_a_polycrystal_in_MRayl": 23.3, "Debye_temperature_from_the_elastic_constants_in_K": 379, "least_lattice_thermal_conductivity_at_300_K_by_Cahill's_model_in_W/(m_K)": 0.8, "lattice_thermal_conductivity_at_300_K_by_Slack's_formula_in_W/(m_K)": 6.8}, "notes_on_the_results": {"notes": ["Sound, from the elastic constants by VASP's OFR2: in a polycrystal 5.84 km/s lengthwise and 3.18 in shear, from a bulk modulus of 82.3 GPa, a shear modulus of 40.4 GPa and a density of 4.00 g/cm³. Its acoustic impedance is 23.3 MRayl.", "The three waves' speeds in km/s are 5.56, 3.70 and 3.62 along a; 5.19, 3.70 and 3.70 along c. Over all directions they range from 2.47 to 6.21.", "Debye temperature: 379 K, from a mean speed of 3.52 km/s, which is over the single crystal's directions and weights the slowest waves most.", "Cahill's model gives 0.80 W/(m K) at 300 K for the conductivity that its lattice would have as a glass, which is roughly the least that it could have.", "Slack's formula gives 6.8 W/(m K) at 300 K, for 8 atoms in the primitive cell and a Grüneisen parameter of 1.71, which is only guessed from Poisson's ratio, 0.29. No scattering of phonons was calculated."]}, "run_times": {"this_calculation": ["The learned potential PET-OMat, finite-difference Hessian to precondition DFT's relaxation, 5 runs (8 atoms): 7 to 14 s each on 4 vCPUs (AMD EPYC), summing to 56 s.", "VASP, OFR2 relaxation in a fixed cell for the elastic constants, 5 runs (8 atoms, 5×5×5 k-mesh): from 53 s (1 step) to 3.0 min (3 steps) on 16 vCPUs (AMD EPYC), summing to 11 min.", "Together these used 3.0 vCPU-hours."]}}